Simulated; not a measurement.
{"formula": "Nb3Te2Se4", "space_group": "P3m1", "property": "Bader charges", "method": {"name": "r²SCAN+rVV10, with Bader's analysis of the density", "program": "our DFT code", "known_error": "In our tests on over 100 crystals, our DFT code's and VASP's mean charges of an element differed by 0.01 e in the median, and by about 0.3 e at most, in perchlorates, where our DFT code's match a calculation with all the electrons."}, "notes": ["Sites are numbered by element in the order of the structure's list, and are given only where an element's atoms differ by 0.05 e or more.", "A Bader charge is not an oxidation state: in a salt it's usually smaller, and in an alloy it also counts how the atoms share the space.", "Our own script averages the atoms' charges, and gives any maximum of the density on a bond between two like atoms of a non-metal or metalloid to those atoms.", "Electrons between the atoms, as in an electride, count as an atom's unless the density has a maximum there.", "The values leave out spin–orbit coupling.", "The remaining notes are on the crystal's structure and ground state.", "r²SCAN+rVV10 can give a metal moments that are too large, or that the real one lacks, and can choose the wrong order."], "caution": "The crystal's structure or ground state is in some doubt; see the notes after the results.", "structure": {"cell": {"a": 3.537, "c": 20.664}, "sites": [["Nb", "1a", 0, 0, 0], ["Nb", "1a", 0, 0, 0.3591], ["Nb", "1b", "1/3", "2/3", 0.6706], ["Te", "1b", "1/3", "2/3", 0.0915], ["Te", "1b", "1/3", "2/3", 0.9087], ["Se", "1a", 0, 0, 0.591], ["Se", "1a", 0, 0, 0.7504], ["Se", "1b", "1/3", "2/3", 0.2792], ["Se", "1b", "1/3", "2/3", 0.4388]], "relaxed_in": "r²SCAN+rVV10", "starting_structure": "a calculated one from the Alexandria database"}, "values": {"mean_charges_e": {"Nb": 1.42, "Te": -0.55, "Se": -0.79}, "charges_of_unlike_sites_e": {"Nb1": 1.15, "Nb2": 1.55, "Nb3": 1.55}, "mean_basin_volumes_Å3": {"Nb": 14.6, "Te": 33.0, "Se": 28.5}}, "ground_state": {"method": "r²SCAN+rVV10", "program": "our DFT code", "energy_above_hull_meV_per_atom": 47, "magnetic_order": "antiferromagnetic", "kind_of_order_is_decided_in_this_method": false}, "notes_on_the_results": {"notes": ["The remaining notes are on the crystal's structure and ground state.", "The magnetic order is undecided, since the lowest states are too close to rank with confidence."]}, "run_times": {"this_property": ["Our DFT code, r²SCAN+rVV10 single point with Bader charges (18 atoms, 225 k-points, spin-polarised): 99 s on 16 vCPUs (AMD EPYC)."]}}